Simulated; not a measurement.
{"formula": "Ca3Al2N4", "space_group": "C2/c", "property": "point defect", "of": {"defect": "O on N's site", "site": ["N", "8f", 0.1632, 0.0734, 0.5817]}, "method": {"name": "HSE06 supercell at one k-point, with the atoms held where r²SCAN left them after a search in PBEsol, and corrected for its size", "program": "VASP 6.6.1, with our DFT code for the band gap and the permittivities, and pydefect 0.10.1 for the correction", "known_error": "Twenty donors' levels were 0.13 eV from measured ones on average, but the eight deeper than 0.1 eV were 0.3 off and the worst 1.2."}, "notes": ["Charges from +1 to −1 were calculated, in a supercell of 72 atoms whose images lie 9.9 Å apart. There, at one mean-value k-point, away from Γ, VASP relaxed nine defect structures with PBEsol, and then, with r²SCAN, the best at each charge that the defect held. A relaxation stops, often at its first step in the second functional, once it is predicted to gain under 4 meV more in the first or 8 meV in the second, and that gain is counted. One that runs out of steps may have up to 50 meV left. The size correction (after Kumagai and Oba) uses a static permittivity of 15 to 20 by axis. Of two sites it is on the one that is lowest at a charge of +1, by 0.19 eV in PBEsol. Its other charges were started only there, and on another site its levels may differ.", "Only the nearest neighbours are listed, so longer bonds may be left out.", "The remaining notes are on the crystal's structure and ground state.", "The gap in r²SCAN is typically 20 to 30% too narrow, by our tests."], "caution": "Some of these results are doubtful; see the notes after them.", "structure": {"cell": {"a": 10.553, "b": 8.23, "c": 5.495, "beta": 92.14}, "sites": [["Ca", "4e", 0, 0.1014, 0.25], ["Ca", "8f", 0.1157, 0.362, 0.546], ["Al", "8f", 0.2047, 0.1187, 0.912], ["N", "8f", 0.1221, 0.319, 0.0194], ["N", "8f", 0.1632, 0.0734, 0.5817]], "relaxed_in": "r²SCAN", "starting_structure": "a measured one from the Crystallography Open Database"}, "values": {"host_band_gap_eV": 3.75, "stable_charges": [1, 0], "transition_levels": [{"charges": "+1/0", "above_valence_band_eV": 3.69, "below_conduction_band_eV": 0.06, "kind": "shallow donor"}]}, "ground_state": {"method": "r²SCAN", "program": "our DFT code", "energy_above_hull_meV_per_atom": 0, "magnetic_order": "none"}, "notes_on_the_results": {"notes": ["VASP then ran HSE06 on two of the defect's structures and on the perfect cell, with the atoms held. Those are the states that were stable in r²SCAN or might become so, and the hybrid hasn't tested any other charge. The valence-band top is the perfect cell's highest level, moved by r²SCAN's step from its k-point to the true top, and the gap of 3.7 eV is HSE06's by our DFT code.", "As the Fermi level rises through the gap, the defect's charge goes from +1 to 0. (+1/0) is shallow: no deeper state of its electron was found, and a hydrogen-like model with a calculated band mass of 1.3 free-electron masses binds it by roughly 0.063 eV. No negative state was found to be stable in the gap.", "Counting from the valence-band top, the study from r²SCAN's energies, in the same gap, has (+1/0) shallow, about 0.063 eV from the conduction-band bottom by a hydrogen-like model.", "At a charge of +1, it has 2 Al at 1.90 Å and 4 Ca at 2.48 to 2.61 Å, where N had 2 Al at 1.89 Å and 4 Ca at 2.43 to 2.52 Å.", "In HSE06 some of the charge is in a band at a charge of 0, so that state is left out.", "At a charge of −1 the extra electrons spread widely from each of the search's usual starting structures that settled in PBEsol, whose conduction band lies too low. So three distorted starting structures were relaxed again at a k-point where that band lies 0.39 eV higher. The lowest structure that kept those electrons localised was relaxed in r²SCAN at the usual k-point, and kept them there too.", "These further numbers aren't settled. A state at a charge of 0 isn't counted, since some of the charge is in a band. If it is counted, then by HSE06's own states, at +1 and 0, (+1/0) lies 0.15 eV below the conduction-band bottom. The energy of so spread an electron depends on the cell. At its one k-point, the perfect crystal's lowest empty level lies 0.16 eV above the conduction-band bottom, and the electron gains up to 0.14 eV by exchange with itself.", "A shallow level's depth isn't the hybrid's own, since the model takes its mass and permittivity from the study in r²SCAN. HSE06 often makes so wide a gap too narrow, by a few tenths of an eV or, in the widest, by over 2 eV, so levels may lie further from one edge or both than is given, and one just inside the true gap may be missed.", "Another form of this crystal is 5 meV per atom lower, so this one may be unstable to a distortion that this supercell can't hold."]}, "run_times": {"this_property": ["Our DFT code, r²SCAN single point (18 atoms, 48 k-points): 7 s on 4 vCPUs (AMD EPYC).", "Our DFT code, HSE06 single point with band energies (18 atoms, 50 k-points, bands at 2 k-points): 86 s on 16 vCPUs (AMD EPYC).", "Our DFT code, r²SCAN single point with band energies (18 atoms, 90 k-points, bands at 4 k-points): 13 s on 4 vCPUs (AMD EPYC).", "Our DFT code, r²SCAN DFPT Γ-point phonons, permittivity and Born charges with their ground state (18 atoms, 72 k-points, further k-points of its own for the field's response): 33 s on 16 vCPUs (AMD EPYC).", "pydefect, finite-size charge corrections, 11 runs: 2 to 3 s each on 4 vCPUs, summing to 26 s.", "Its runs, timed or not, include those on the perfect crystal, and the semilocal search for the defect's structures."]}}